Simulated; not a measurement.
{"formula": "YCuW2O8", "space_group": "P-1", "property": "phonon spectrum", "method": {"name": "harmonic phonons by finite displacements in r²SCAN", "program": "Our DFT code for the forces and phonopy 4.13 for the interpolation, with our own scripts for the force constants and sums", "known_error": "In our tests of r²SCAN, 11 of 136 crystals with a measured structure had an imaginary mode, and in 7 crystals whose lowest mode was at 20i to 73i cm⁻¹, VASP's lay within 9 cm⁻¹ of it."}, "notes": ["The LO–TO splitting is from Born charges and ε∞ found by perturbation theory in our DFT code with r²SCAN.", "The optical frequencies at Γ are without the shift of the longitudinal modes.", "The zone's boundary is listed only where a wave doubles the cell.", "The dispersion's lines are in the reciprocal axes of the conventional cell, and run from Γ up to the wave that doubles the primitive cell. A point with * is interpolated, which is least sure for the lowest branches, and can make a real mode imaginary. At ζ = 0 the longitudinal modes have their shift for that direction. On a superlattice under 10 Å across, a low mode with * can be off by half or more, as one was in our test of HfVGe. Here the interpolation may well make the lowest modes too soft.", "A negative frequency is an imaginary one.", "Wavevectors q are in the reciprocal axes of the conventional cell.", "The values leave out spin–orbit coupling.", "The remaining notes are on the crystal's structure and ground state.", "A real form can lie above another if it is made at high pressure or temperature. DFT can also misrank two forms, as r²SCAN puts rutile above anatase, and hcp Co above bcc.", "r²SCAN binds monovalent Cu in oxides too weakly against divalent Cu and the metal, by about 0.1 eV for each Cu atom in our test against measurement. So it makes Cu₂O unstable against CuO and Cu, though the real one is stable.", "r²SCAN puts Cu's and Ag's filled d levels too high, so such a compound's gap is typically 0.8 to 1.5 eV too narrow, and can close."], "caution": "Some of these results are doubtful; see the notes after them.", "values": {"has_imaginary_modes": true, "most_imaginary_frequency_cm-1": -18, "most_imaginary_at": "q = (2/5, 1/5, −3/5)", "highest_frequency_cm-1": 923, "optical_frequencies_at_gamma_cm-1": [46, 94, 99, 110, 140, 152, 162, 173, 210, 224, 225, 227, 248, 255, 274, 298, 308, 332, 343, 384, 400, 421, 453, 477, 543, 571, 663, 758, 790, 794, 798, 873, 912], "highest_longitudinal_frequency_at_gamma_cm-1": 917, "frequencies_at_zone_boundary_cm-1": {"q = (1/2, 0, 1/2)": [14, 41, 63, 95, 98, 121, 125, 130, 135, 152, 187, 196, 200, 224, 240, 263, 279, 286, 304, 309, 353, 368, 371, 389, 473, 476, 494, 532, 602, 639, 752, 796, 796, 859, 886, 893], "q = (0, 0, 1/2)": [36, 59, 74, 76, 89, 104, 106, 109, 144, 166, 185, 219, 226, 232, 237, 248, 253, 279, 311, 317, 330, 367, 367, 395, 447, 473, 528, 540, 602, 639, 782, 788, 806, 809, 908, 919], "q = (1/2, 1/2, 0)": [36, 46, 77, 82, 94, 109, 132, 141, 143, 165, 189, 201, 214, 215, 246, 262, 289, 291, 308, 314, 326, 338, 392, 399, 407, 466, 511, 535, 638, 657, 779, 790, 796, 814, 882, 902], "q = (0, 1/2, 0)": [38, 46, 60, 76, 87, 105, 123, 129, 137, 156, 189, 199, 220, 231, 262, 269, 276, 285, 298, 309, 334, 334, 386, 390, 428, 487, 491, 542, 598, 648, 734, 763, 816, 882, 883, 915], "q = (1/2, 1/2, 1/2)": [40, 47, 65, 75, 95, 105, 122, 154, 167, 182, 187, 200, 212, 233, 237, 250, 266, 288, 292, 321, 338, 341, 370, 400, 420, 446, 498, 538, 611, 678, 781, 795, 797, 809, 873, 918], "q = (1/2, 0, 0)": [42, 46, 70, 75, 93, 113, 116, 145, 164, 166, 176, 187, 198, 212, 239, 266, 270, 275, 317, 319, 330, 336, 380, 411, 432, 467, 487, 542, 599, 665, 760, 777, 823, 872, 881, 889], "q = (0, 1/2, 1/2)": [45, 45, 56, 76, 90, 104, 121, 142, 143, 153, 172, 204, 212, 235, 239, 261, 279, 292, 308, 316, 337, 362, 374, 378, 417, 437, 484, 546, 616, 668, 736, 789, 809, 873, 879, 903]}, "dispersion_cm-1": {"(ζ, 0, 0)": {"ζ = 0": [0, 0, 0, 52, 94, 100, 109, 140, 152, 169, 180, 212, 224, 227, 232, 255, 260, 275, 308, 320, 343, 374, 384, 415, 421, 469, 477, 543, 603, 663, 760, 790, 798, 869, 882, 912], "ζ = 1/4*": [36, 44, 52, 70, 87, 102, 121, 138, 152, 163, 185, 194, 203, 226, 242, 255, 270, 276, 311, 321, 342, 348, 386, 412, 427, 467, 482, 542, 600, 664, 759, 789, 803, 868, 886, 903], "ζ = 1/2": [42, 46, 70, 75, 93, 113, 116, 145, 164, 166, 176, 187, 198, 212, 239, 266, 270, 275, 317, 319, 330, 336, 380, 411, 432, 467, 487, 542, 599, 665, 760, 777, 823, 872, 881, 889]}, "(0, ζ, 0)": {"ζ = 0": [0, 0, 0, 48, 95, 100, 109, 140, 152, 169, 189, 214, 224, 227, 230, 255, 264, 277, 298, 308, 343, 344, 384, 400, 443, 459, 477, 543, 583, 663, 760, 790, 798, 873, 893, 912], "ζ = 1/4*": [36, 46, 51, 74, 89, 96, 117, 128, 138, 162, 186, 216, 219, 225, 244, 266, 272, 282, 298, 306, 339, 339, 384, 398, 435, 471, 484, 543, 590, 655, 744, 781, 806, 878, 887, 915], "ζ = 1/2": [38, 46, 60, 76, 87, 105, 123, 129, 137, 156, 189, 199, 220, 231, 262, 269, 276, 285, 298, 309, 334, 334, 386, 390, 428, 487, 491, 542, 598, 648, 734, 763, 816, 882, 883, 915]}, "(0, 0, ζ)": {"ζ = 0": [0, 0, 0, 47, 99, 109, 110, 140, 152, 162, 178, 212, 224, 227, 239, 250, 255, 282, 307, 308, 333, 343, 384, 400, 440, 477, 497, 543, 597, 663, 782, 790, 798, 818, 912, 914], "ζ = 1/4*": [31, 38, 48, 64, 93, 103, 113, 128, 146, 166, 178, 216, 225, 231, 237, 247, 257, 280, 307, 313, 334, 350, 378, 398, 443, 476, 512, 541, 598, 653, 782, 789, 800, 815, 909, 918], "ζ = 1/2": [36, 59, 74, 76, 89, 104, 106, 109, 144, 166, 185, 219, 226, 232, 237, 248, 253, 279, 311, 317, 330, 367, 367, 395, 447, 473, 528, 540, 602, 639, 782, 788, 806, 809, 908, 919]}}, "density_of_states": {"bin_width_cm-1": 50, "percent_of_modes": [5, 9, 9, 8, 10, 9, 9, 6, 4, 4, 3, 1, 3, 2, 1, 5, 4, 4, 2], "percent_imaginary": 0.1}, "mean_frequency_cm-1": null, "zero_point_energy_meV_per_atom": null, "vibrational_entropy_J_per_K_mol_atoms": null, "isochoric_heat_capacity_J_per_K_mol_atoms": null}, "structure": {"cell": {"a": 4.999, "b": 6.013, "c": 6.038, "alpha": 109.62, "beta": 91.91, "gamma": 113.13}, "sites": [["Y", "1a", 0, 0, 0], ["Cu", "1f", 0.5, 0, 0.5], ["W", "2i", 0.2439, 0.4799, 0.6714], ["O", "2i", 0.007, 0.255, 0.7868], ["O", "2i", 0.0323, 0.6935, 0.6685], ["O", "2i", 0.457, 0.2958, 0.5242], ["O", "2i", 0.4906, 0.2662, 0.0717]], "relaxed_in": "r²SCAN", "starting_structure": "a calculated one from the Materials Project"}, "ground_state": {"method": "r²SCAN", "program": "our DFT code", "energy_above_hull_meV_per_atom": 21, "magnetic_order": "none"}, "notes_on_the_results": {"notes": ["The force constants are from frozen waves at 8 distinct wavevectors, on a superlattice that is at least 9 Å across. One more wave was calculated, where the interpolation was imaginary.", "There are imaginary modes at 1 of the 9 wavevectors that were calculated. The lowest calculated mode is 18i cm⁻¹ at q = (2/5, 1/5, −3/5). It has 41% of its kinetic energy on Y, 33% on W and 25% on O. Y moves furthest. So the crystal would probably distort at 0 K, unless zero-point motion prevents it. Heat can make such a structure stable, which harmonic phonons can't show.", "The sums over the modes don't count as values, since they need every mode to be real. With every imaginary mode taken as a real one of the same size, the sums over the zone give a mean frequency of 365 cm⁻¹, a zero-point energy of 67.9 meV per atom, and at 298 K an entropy of 22.3 and a heat capacity of 18.8 J/(K·mol of atoms). The lowest gap in the spectrum runs from 546 to 571 cm⁻¹.", "The remaining notes are on the crystal's structure and ground state.", "Another structure of this formula, a measured one (COD 2002699) in space group P2/c, lies 6 meV per atom below the crystal."]}, "run_times": {"this_property": ["Our DFT code, r²SCAN single point, 196 runs: from 9 s (12 atoms, 192 k-points) to 74 s (60 atoms, 32 k-points) on 16 vCPUs, summing to 82 min.", "Our DFT code, r²SCAN single point (12 atoms, 160 k-points): 29 s on 4 vCPUs (AMD EPYC).", "Our DFT code, r²SCAN DFPT permittivity and Born charges with their ground state (12 atoms, 120 k-points, further k-points of its own for the field's response): 34 s on 16 vCPUs (AMD EPYC).", "phonopy, phonon spectrum and thermal properties from given force constants (12 atoms): 5 s on 4 vCPUs (AMD EPYC).", "phonopy, phonon density of states from given force constants (12 atoms): 3 s on 4 vCPUs (AMD EPYC).", "phonopy, phonon dispersion from given force constants (12 atoms): 1 s on 4 vCPUs (AMD EPYC).", "Together these used 22 vCPU-hours."]}}